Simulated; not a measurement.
{"formula": "LiVSeS", "space_group": "P6_3mc", "property": "orbital make-up of the electronic states", "method": {"name": "r²SCAN, with Löwdin's projections of the states", "program": "our DFT code", "known_error": "In our tests on 61 crystals, our DFT code and VASP agreed within 0.05 eV on a centre and 1 point on a share nine times in ten, but another choice of orbitals often changes a share by 10 to 60% of itself, and typically moves a centre by 0.1 eV, or by 0.3 for an early metal's d and 0.7 for a metal's p."}, "notes": ["Our DFT code projects the states on free atoms' orbitals, made orthogonal by Löwdin's method, and our own script averages over energy, so counts and shares are approximate.", "A shell's centre is the mean energy of the middle 80% of its filled states, over all its element's atoms, and its marks are the means around their 10% and 90% points. Its count includes its share of the bonds, so a formally empty shell has one too.", "Energies are from the valence-band top, and states are counted down to −17 eV. A shell may have gaps between its marks, so its centre is a mean and needn't be a level. Weight in a distant band can pull a mark far out, and the centre too.", "The shares of the highest filled and the lowest empty state are means over any states that are degenerate with them. Those within 0.3 eV can differ, since a flatter band nearby can outweigh that state.", "The rest of the states lies in shells that aren't named, such as most elements' outer s, or in no orbital, as between the atoms. Most metals' empty p shells aren't projected on, so their neighbours' counts and shares take in part of that weight.", "These states are calculated without spin–orbit coupling, which would split Se 4p.", "The remaining notes are on the crystal's structure and ground state.", "r²SCAN can choose the wrong magnetic order, or give one to a crystal that really has none."], "caution": "The crystal's structure or ground state is in some doubt; see the notes after the results.", "structure": {"cell": {"a": 3.407, "c": 13.024}, "sites": [["Li", "2a", 0, 0, 0], ["V", "2a", 0, 0, 0.2337], ["Se", "2b", "1/3", "2/3", 0.3561], ["S", "2b", "1/3", "2/3", 0.1233]], "relaxed_in": "r²SCAN", "starting_structure": "a calculated one from the Open Quantum Materials Database"}, "values": {"filled_shells": {"V 3d": {"electrons_per_atom": 3.8, "centre_eV": -2.0, "lower_mark_eV": -5.6, "upper_mark_eV": -0.3}, "Se 4p": {"electrons_per_atom": 4.7, "centre_eV": -3.42, "lower_mark_eV": -5.5, "upper_mark_eV": -1.7}, "S 3p": {"electrons_per_atom": 4.8, "centre_eV": -3.78, "lower_mark_eV": -5.6, "upper_mark_eV": -1.9}}, "shares_within_0.3_eV_of_the_valence_band_top_percent": {"V 3d": 79, "Se 4p": 8, "S 3p": 7, "the rest": 5}, "shares_within_0.3_eV_of_the_conduction_band_bottom_percent": {"V 3d": 76, "Se 4p": 11, "S 3p": 8, "the rest": 5}, "shares_of_the_highest_filled_state_percent": {"V 3d": 82, "Se 4p": 9, "S 3p": 6, "the rest": 3}, "shares_of_the_lowest_empty_state_percent": {"V 3d": 74, "Se 4p": 11, "S 3p": 8, "the rest": 6}}, "ground_state": {"method": "r²SCAN", "program": "our DFT code", "energy_above_hull_meV_per_atom": 55, "magnetic_order": "antiferromagnetic"}, "notes_on_the_results": {"notes": ["The remaining notes are on the crystal's structure and ground state.", "A non-collinear magnetic order, of which none was calculated, is likely to be lower.", "In its magnetic order, a distortion shifts atoms by up to 0.01 Å, which is averaged out in the structure that is given.", "Without a U, the gap in r²SCAN of a compound with moments on an open d shell can be several times too narrow."]}, "run_times": {"this_property": ["Our DFT code, r²SCAN single point with density of states (32 atoms, 75 k-points, 400-point k-mesh for the density of states, spin-polarised): 5.5 min on 16 vCPUs (Intel Xeon)."]}}